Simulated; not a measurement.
{"formula": "C7H11MnN5O7", "space_group": "P-1", "property": "effective masses", "method": {"name": "r²SCAN+rVV10 without spin–orbit coupling or phonons, as the bare bands' conductivity masses, averaged over each edge's carriers at 300 K", "program": "The DFT code and BoltzTraP2 26.3.1", "known_error": "We have no test on magnets or on bands as narrow as its electrons' and holes', whose masses depend strongly on the functional, and whose real carriers often hop as small polarons."}, "notes": ["A carrier's mass is the harmonic mean over directions.", "The distance to the next band is the least at one k-point, among the states within 0.1 eV of the edge.", "The moments are held in their order, which a real crystal may have lost at 300 K. Another order, even of nearly the same energy, can halve or double a heavy mass.", "Values are capped at 50 mₑ. A heavier mass is only rough, and the interpolation's noise can make it far too light.", "Coordinates of k are in the reciprocal axes of the conventional cell.", "The remaining notes are on the crystal's structure and ground state.", "Without a U, the gap in r²SCAN+rVV10 of a compound with moments on an open d shell can be several times too narrow.", "r²SCAN+rVV10 can choose the wrong magnetic order, or give one to a crystal that really has none."], "caution": "Some of these results are doubtful; see the notes after them.", "values": {"electron_mass_mₑ": 47, "electron_masses_by_direction_mₑ": {"at 10° from [1−10]": 24, "at 19° from a": "over 50", "normal to the ab plane": "over 50"}, "electron_density_of_states_mass_mₑ": 14, "effective_density_of_conduction_states_at_300_K_per_cm3": 1.3e+21, "conduction_bottom_at": "zone-boundary point k = (0, 0, 0.5)", "distance_to_the_next_conduction_band_of_its_spin_eV": 0.06, "hole_mass_mₑ": "over 50", "hole_masses_by_direction_mₑ": {"at 4° from b": "over 50", "at 5° from the normal to the ab plane": "over 50", "at 5° from the normal to the bc plane": "over 50"}, "hole_density_of_states_mass_mₑ": 21, "effective_density_of_valence_states_at_300_K_per_cm3": 2.5e+21, "valence_top_at": "zone-boundary point k = (0.5, 0, 0)", "distance_to_the_next_valence_band_of_its_spin_eV": 0.18}, "structure": {"cell": {"a": 7.703, "b": 9.453, "c": 8.448, "alpha": 82.18, "beta": 86.58, "gamma": 72.57}, "sites": [["Mn", "2i", 0.2002, 0.1947, 0.0675], ["C", "2i", 0.0064, 0.4927, 0.9093], ["C", "2i", 0.0813, 0.9567, 0.9505], ["C", "2i", 0.1001, 0.7737, 0.465], ["C", "2i", 0.2543, 0.5411, 0.4493], ["C", "2i", 0.3071, 0.6355, 0.327], ["C", "2i", 0.3383, 0.3862, 0.4595], ["C", "2i", 0.5084, 0.4383, 0.2344], ["O", "2i", 0.0764, 0.3939, 0.1825], ["O", "2i", 0.0711, 0.8444, 0.8954], ["O", "2i", 0.0987, 0.3701, 0.8669], ["O", "2i", 0.2156, 0.0098, 0.9331], ["O", "2i", 0.2808, 0.0512, 0.2804], ["O", "2i", 0.3816, 0.9624, 0.642], ["O", "2i", 0.4604, 0.2037, -0.0166], ["N", "2i", 0.1207, 0.633, 0.5353], ["N", "2i", 0.2093, 0.7812, 0.3387], ["N", "2i", 0.2977, 0.2859, 0.5705], ["N", "2i", 0.4363, 0.5858, 0.2159], ["N", "2i", 0.4678, 0.3393, 0.3475], ["H", "2i", 0.0008, 0.8677, 0.51], ["H", "2i", 0.0469, 0.6072, 0.6349], ["H", "2i", 0.2136, 0.3187, 0.6644], ["H", "2i", 0.2596, 0.9516, 0.2941], ["H", "2i", 0.316, 0.9775, 0.7438], ["H", "2i", 0.3531, 0.1747, 0.5653], ["H", "2i", 0.4053, 0.0362, 0.3176], ["H", "2i", 0.4212, 0.8518, 0.642], ["H", "2i", 0.3862, 0.6087, 0.8512], ["H", "2i", 0.4258, 0.8707, 0.9829], ["H", "2i", 0.5065, 0.7147, 0.0894]], "relaxed_in": "r²SCAN+rVV10", "starting_structure": "a measured one from the Crystallography Open Database"}, "ground_state": {"method": "r²SCAN+rVV10", "program": "dft", "energy_above_hull_meV_per_atom": 108, "magnetic_order": "antiferromagnetic"}, "notes_on_the_results": {"notes": ["Electrons, whose edge lies at the zone-boundary point k = (0, 0, 0.5): 23.8 mₑ at 10° from [1−10], 51 at 19° from a and 390 normal to the ab plane, with a harmonic mean of 46.8. Their density-of-states mass, with all bands and valleys, is 13.8 mₑ. At the edge's own wavevector, the next band of its spin lies 0.17 eV higher. Among the states within 0.1 eV of the edge, that vertical distance falls to about 0.06 eV.", "The valence band comes within 0.02 eV of its top at the zone-boundary point k = (0, 0, 0.5) too.", "Holes, whose edge lies at the zone-boundary point k = (0.5, 0, 0): 240 mₑ at 4° from b, 990 at 5° from the normal to the ab plane and 1500 at 5° from the normal to the bc plane, with a harmonic mean of 500. Their band comes within 0.02 eV of that edge at the zone-boundary point k = (0, 0, 0.5), where the gap counts as direct. Their density-of-states mass, with all bands and valleys, is 21.5 mₑ. At the edge's own wavevector, the next band of its spin lies 0.21 eV lower. Among the states within 0.1 eV of the edge, that vertical distance falls to about 0.18 eV.", "HSE06 puts the conduction bottom at Γ, so the electrons' masses may differ from these.", "HSE06 puts the valence top at Γ, so the holes' masses may differ from these.", "The gap of these bands, 1.94 eV, is well under HSE06's, 3.83, so their edges may be other states than the real ones, or have other shapes.", "The remaining notes are on the crystal's structure and ground state.", "The crystal's relaxation moved far from the starting structure.", "Its volume ends 8% smaller and its cell's c ends 13% shorter than in the measured structure from which it began. The calculation leaves out thermal and zero-point expansion."]}, "run_times": {"this_property": ["r²SCAN+rVV10 single point with band energies, 4 runs (62 atoms, 75 k-points, spin-polarised): from 1.9 min (bands at 50 k-points) to 5.8 min (bands at 320 k-points) on 16 vCPUs, summing to 18 min.", "BoltzTraP2, band interpolation and Boltzmann transport (62 atoms, 8 bands, 64 irreducible k-points): 3 s on 4 vCPUs (AMD EPYC).", "Together these used 4.9 vCPU-hours."]}}